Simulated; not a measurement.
{"formula": "Tl2Ni3PtS6", "space_group": "P-3m1", "property": "Bader charges", "method": {"name": "r²SCAN, with Bader's analysis of the density", "program": "our DFT code", "known_error": "In our tests on over 100 crystals, our DFT code's and VASP's mean charges of an element differed by 0.01 e in the median, and by about 0.3 e at most, in perchlorates, where our DFT code's match a calculation with all the electrons."}, "notes": ["A Bader charge is not an oxidation state: in a salt it's usually smaller, and in an alloy it also counts how the atoms share the space.", "Our own script averages the atoms' charges, and gives any maximum of the density on a bond between two like atoms of a non-metal or metalloid to those atoms.", "The values leave out spin–orbit coupling."], "caution": "The crystal's structure or ground state is in some doubt; see the notes after the results.", "values": {"mean_charges_e": {"Tl": 0.58, "Ni": 0.52, "Pt": 0.52, "S": -0.54}, "mean_basin_volumes_Å3": {"Tl": 28.5, "Ni": 11.3, "Pt": 16.6, "S": 22.8}}, "structure": {"cell": {"a": 6.861, "c": 6.024}, "sites": [["Tl", "2d", "1/3", "2/3", 0.369], ["Ni", "3e", 0.5, 0, 0], ["Pt", "1a", 0, 0, 0], ["S", "6i", 0.1775, 0.8225, 0.8168]], "relaxed_in": "r²SCAN", "starting_structure": "a calculated one from the Open Quantum Materials Database"}, "ground_state": {"method": "r²SCAN", "program": "our DFT code", "energy_above_hull_meV_per_atom": 7, "magnetic_order": "none"}, "notes_on_the_results": {"notes": ["The remaining notes are on the crystal's structure and ground state.", "Without spin–orbit coupling, a narrow gap in r²SCAN of a compound of Sb, Te, Hg or Tl can be too wide as well as too narrow."]}, "run_times": {"this_property": ["Our DFT code, r²SCAN single point with Bader charges (12 atoms, 180 k-points): 28 s on 4 vCPUs (Intel Xeon)."]}}